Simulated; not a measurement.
{"material": "amorphous Ba₂Sc₂O₅ on SiGe₃", "family": "amorphous insulators on silicon, germanium and other cubic channels", "design": {"channel": "SiGe3", "host": "Sc", "guest": "Ba", "share": 0.5, "nitrogen": 0}, "what": "one cell of amorphous Ba₂Sc₂O₅", "formula": "Ba22Sc22O55", "method": "Quenched from the melt with the learned potential PET-MAD, which also gave the vibrations, and relaxed with its cell in r²SCAN (our DFT code). The gap with vibrations is from one snapshot, so its difference from the gap at rest is noisy. A gap is at Γ. It passes over one filled level for every 20 anions, and up to as many empty ones that are spread over fewer than ten atoms. Our DFT code is version 0.2.0, and VASP is version 6.6.1, in our patched build r10. PET-MAD gives forces in two ways, as the gradient of its energy and by a quicker direct prediction, which needn't agree with it. This cell was quenched with the gradient, and the glasses in the method's own check against measurements with the direct forces. The optical permittivity is from r²SCAN in VASP.", "check_against_measurements": {"summary": "This method failed its check, against internal photoemission from one group on 12 channels and photoemission from seven groups on silicon. Between channels, a change in the insulator's conduction edge over the channel's valence edge was 0.68 eV off (root mean square), where 0.5 was allowed and predicting no change gives 0.70. A change of insulator was 0.69 eV off for electrons, against 0.64, and 0.87 for holes, against 0.92. Without silica, both were about twice as far off as predicting no change. Against internal photoemission, the conduction edges of insulators other than silica lay 0.5 eV too low on silicon, on average, and 0.5 eV too high on germanium. Barriers for holes were 0.7 eV too high on average, and Al₂O₃'s and HfO₂'s on silicon 0.9 to 2.3 eV too high. Nine of the alloy channels weren't compared, SiGe among them. The channel's gap, which the barrier for electrons subtracts, is unchecked, as are the density, the permittivity and the bonds.", "properties": {}}, "caveats": ["By our own rule, a cell is partly crystallised if its cations' strongest Bragg peak is over half a perfect crystal's. Glassy ones have 0.15 to 0.4 of it, and some lie between.", "The hybrid's gaps of these glasses can miss those of real films by about 2 eV either way. Silica's is 9.9 eV against a measured 8.9 (Afanas'ev and Stesmans, 2000)."], "quench_ps": 13.8, "partly_crystallised": false, "density_g_cm3": 4.458, "optical_permittivity_zz": 3.585, "gap_ev": {"r2scan": 3.319, "hse06": 4.255, "dielectric_dependent_pbe0": 5.227, "dielectric_dependent_pbe0_with_vibrations": 5.01}, "cations": {"Ba": {"anions_around": 5.773, "median_bond_angstrom": 2.732}, "Sc": {"anions_around": 4.636, "median_bond_angstrom": 2.024}}, "largest_force_left_ev_angstrom": 0.045, "structure_from_learned_potential": {"lattice_angstrom": [[12.191, 0.0, 0.0], [0.0, 12.191, 0.0], [0.0, 0.0, 12.191]], "sites_fractional": [["O", 0.8898, 0.3532, 0.4791], ["Ba", 0.803, 0.6519, 0.8835], ["Ba", 0.7677, 0.7495, 0.1932], ["Ba", 0.5495, 0.8347, 0.4508], ["O", 0.3022, 0.5242, 0.3942], ["O", 0.0882, 0.0938, 0.8009], ["Sc", 0.8204, 0.8139, 0.6325], ["Ba", 0.1782, 0.9288, 0.4952], ["Ba", 0.2049, 0.4766, 0.5742], ["Sc", 0.3657, 0.2434, 0.9129], ["O", 0.9459, 0.2959, 0.9097], ["O", 0.6163, 0.3647, 0.053], ["Ba", 0.0613, 0.71, 0.7496], ["Sc", 0.5216, 0.4833, 0.9703], ["O", 0.7172, 0.9317, 0.586], ["O", 0.592, 0.5871, 0.1365], ["O", 0.0875, 0.0923, 0.0605], ["O", 0.03, 0.5802, 0.562], ["Ba", 0.2734, 0.4487, 0.1863], ["O", 0.7027, 0.8061, 0.9896], ["Sc", 0.5195, 0.288, 0.1646], ["Ba", 0.9287, 0.3931, 0.6944], ["O", 0.9214, 0.7965, 0.5072], ["O", 0.4679, 0.066, 0.4471], ["O", 0.4589, 0.3131, 0.5474], ["Sc", 0.5205, 0.2936, 0.7046], ["O", 0.1285, 0.0425, 0.313], ["Sc", 0.0697, 0.1951, 0.9324], ["O", 0.3822, 0.0822, 0.9361], ["Ba", 0.734, 0.2575, 0.8918], ["O", 0.1257, 0.7353, 0.9478], ["O", 0.978, 0.0424, 0.5593], ["Sc", 0.0254, 0.6888, 0.44], ["O", 0.2327, 0.8621, 0.7174], ["Sc", 0.9619, 0.0278, 0.7152], ["O", 0.1569, 0.7512, 0.3727], ["O", 0.9464, 0.628, 0.3167], ["Ba", 0.5561, 0.9937, 0.0425], ["O", 0.8405, 0.5582, 0.0665], ["Sc", 0.5852, 0.5777, 0.3139], ["O", 0.651, 0.9533, 0.2948], ["Sc", 0.6901, 0.0229, 0.7224], ["Sc", 0.1996, 0.1983, 0.7168], ["O", 0.3508, 0.764, 0.5067], ["Sc", 0.3101, 0.6843, 0.3576], ["O", 0.4754, 0.1219, 0.1902], ["Ba", 0.8414, 0.969, 0.4008], ["O", 0.5522, 0.5086, 0.4628], ["O", 0.6078, 0.9378, 0.8314], ["Ba", 0.0764, 0.7098, 0.1543], ["O", 0.08, 0.4626, 0.0954], ["O", 0.4657, 0.7001, 0.2924], ["Sc", 0.721, 0.4697, 0.1354], ["O", 0.9767, 0.525, 0.8606], ["O", 0.7318, 0.4773, 0.2961], ["O", 0.9381, 0.8963, 0.1729], ["O", 0.5941, 0.6042, 0.885], ["O", 0.7568, 0.6724, 0.6702], ["O", 0.656, 0.2184, 0.2738], ["Ba", 0.275, 0.141, 0.191], ["O", 0.2041, 0.2738, 0.8878], ["O", 0.2394, 0.1163, 0.575], ["O", 0.2577, 0.6092, 0.7181], ["O", 0.8407, 0.3426, 0.1162], ["O", 0.8268, 0.0897, 0.7826], ["Ba", 0.6876, 0.3198, 0.4652], ["Sc", 0.4333, 0.6782, 0.1238], ["Ba", 0.2332, 0.9008, 0.9301], ["Sc", 0.9509, 0.4412, 0.0028], ["O", 0.3872, 0.5483, 0.0264], ["Ba", 0.8507, 0.9491, 0.9679], ["Sc", 0.3328, 0.7447, 0.6701], ["O", 0.9074, 0.1393, 0.2678], ["Ba", 0.4217, 0.0097, 0.7378], ["O", 0.4484, 0.8016, 0.011], ["Ba", 0.567, 0.5693, 0.6753], ["O", 0.5907, 0.1478, 0.7142], ["Ba", 0.9476, 0.4266, 0.2842], ["Sc", 0.0164, 0.0359, 0.1989], ["O", 0.3638, 0.2164, 0.7381], ["Ba", 0.0515, 0.2036, 0.4573], ["O", 0.2798, 0.6647, 0.1891], ["Sc", 0.5599, 0.7748, 0.8919], ["O", 0.6647, 0.3775, 0.6831], ["O", 0.7447, 0.1117, 0.0459], ["O", 0.3097, 0.2744, 0.3757], ["O", 0.4867, 0.4092, 0.2668], ["Sc", 0.3664, 0.1833, 0.4973], ["O", 0.4742, 0.7666, 0.7453], ["O", 0.9124, 0.8714, 0.7574], ["O", 0.3815, 0.2974, 0.0738], ["Ba", 0.2091, 0.5347, 0.9124], ["Sc", 0.788, 0.199, 0.1736], ["Ba", 0.8029, 0.5743, 0.4842], ["O", 0.6821, 0.6961, 0.3741], ["Sc", 0.5655, 0.0839, 0.3162], ["O", 0.1096, 0.3066, 0.6444], ["O", 0.4822, 0.367, 0.8543], ["Sc", 0.4231, 0.4131, 0.4145]]}, "structure_after_r2scan": {"lattice_angstrom": [[12.408, -0.05, -0.086], [-0.05, 12.449, -0.066], [-0.086, -0.066, 11.793]], "sites_fractional": [["O", 0.8908, 0.3487, 0.4794], ["Ba", 0.7899, 0.6213, 0.867], ["Ba", 0.7818, 0.7216, 0.1793], ["Ba", 0.5557, 0.828, 0.4525], ["O", 0.3091, 0.5291, 0.3982], ["O", 0.0856, 0.0917, 0.7956], ["Sc", 0.8122, 0.8187, 0.6377], ["Ba", 0.1836, 0.9306, 0.4897], ["Ba", 0.2008, 0.4759, 0.5715], ["Sc", 0.3658, 0.2432, 0.9099], ["O", 0.9522, 0.3011, 0.9078], ["O", 0.6143, 0.356, 0.0518], ["Ba", 0.0598, 0.7156, 0.746], ["Sc", 0.5229, 0.4832, 0.9757], ["O", 0.7188, 0.938, 0.5867], ["O", 0.5961, 0.5733, 0.1301], ["O", 0.0861, 0.091, 0.0548], ["O", 0.0258, 0.574, 0.5561], ["Ba", 0.2784, 0.4502, 0.1847], ["O", 0.7196, 0.7813, 0.9711], ["Sc", 0.5188, 0.283, 0.1675], ["Ba", 0.9366, 0.3915, 0.69], ["O", 0.9114, 0.7844, 0.5131], ["O", 0.4636, 0.0802, 0.474], ["O", 0.4701, 0.3256, 0.5523], ["Sc", 0.5286, 0.2986, 0.7115], ["O", 0.1306, 0.0366, 0.3051], ["Sc", 0.0683, 0.1953, 0.9284], ["O", 0.3832, 0.0837, 0.9279], ["Ba", 0.7425, 0.2549, 0.8977], ["O", 0.1339, 0.7495, 0.9429], ["O", 0.9726, 0.0334, 0.5494], ["Sc", 0.0209, 0.6879, 0.44], ["O", 0.2354, 0.8702, 0.7116], ["Sc", 0.9586, 0.0246, 0.7106], ["O", 0.1558, 0.7421, 0.3777], ["O", 0.9436, 0.6322, 0.3085], ["Ba", 0.5489, 0.9967, 0.0522], ["O", 0.8375, 0.5396, 0.0601], ["Sc", 0.5879, 0.576, 0.3096], ["O", 0.6358, 0.9633, 0.3042], ["Sc", 0.6908, 0.0299, 0.7254], ["Sc", 0.1975, 0.1947, 0.7127], ["O", 0.3545, 0.7761, 0.5013], ["Sc", 0.3122, 0.6849, 0.3578], ["O", 0.467, 0.1235, 0.204], ["Ba", 0.8353, 0.9525, 0.3893], ["O", 0.5566, 0.5142, 0.4633], ["O", 0.6182, 0.9397, 0.8377], ["Ba", 0.0834, 0.7157, 0.1534], ["O", 0.0841, 0.4687, 0.1008], ["O", 0.4684, 0.6915, 0.2926], ["Sc", 0.723, 0.453, 0.1367], ["O", 0.9883, 0.5308, 0.8605], ["O", 0.7334, 0.4775, 0.3006], ["O", 0.9392, 0.8898, 0.1688], ["O", 0.5826, 0.6028, 0.8823], ["O", 0.7341, 0.6857, 0.6656], ["O", 0.652, 0.217, 0.2832], ["Ba", 0.2712, 0.151, 0.2014], ["O", 0.2065, 0.262, 0.8861], ["O", 0.228, 0.1185, 0.5648], ["O", 0.261, 0.6169, 0.711], ["O", 0.8385, 0.3307, 0.1269], ["O", 0.8301, 0.089, 0.7833], ["Ba", 0.6874, 0.332, 0.4684], ["Sc", 0.4366, 0.6777, 0.1216], ["Ba", 0.2105, 0.9328, 0.9201], ["Sc", 0.9599, 0.4436, 0.0001], ["O", 0.3891, 0.5459, 0.0285], ["Ba", 0.8376, 0.9419, 0.9651], ["Sc", 0.3326, 0.7532, 0.668], ["O", 0.9062, 0.1229, 0.2696], ["Ba", 0.432, 0.0084, 0.7295], ["O", 0.4713, 0.8001, 0.0175], ["Ba", 0.5437, 0.5685, 0.6741], ["O", 0.5968, 0.1553, 0.7313], ["Ba", 0.9484, 0.4312, 0.2908], ["Sc", 0.0151, 0.0291, 0.1929], ["O", 0.3639, 0.2149, 0.7166], ["Ba", 0.0451, 0.1945, 0.4528], ["O", 0.283, 0.6709, 0.1843], ["Sc", 0.5704, 0.7746, 0.8877], ["O", 0.6671, 0.3863, 0.6984], ["O", 0.7373, 0.1072, 0.0524], ["O", 0.3098, 0.2868, 0.3884], ["O", 0.4898, 0.4072, 0.267], ["Sc", 0.364, 0.1968, 0.5202], ["O", 0.4764, 0.7736, 0.7384], ["O", 0.9164, 0.873, 0.759], ["O", 0.3808, 0.2933, 0.0756], ["Ba", 0.2139, 0.5589, 0.9149], ["Sc", 0.7844, 0.1906, 0.185], ["Ba", 0.7978, 0.5827, 0.4891], ["O", 0.6862, 0.6973, 0.3645], ["Sc", 0.5572, 0.0912, 0.3363], ["O", 0.1104, 0.3037, 0.642], ["O", 0.4716, 0.3691, 0.8546], ["Sc", 0.426, 0.4169, 0.4174]]}, "run_times": ["r²SCAN and HSE06 on the channel's crystal in our DFT code (8 atoms): 227 s on 16 vCPUs (AMD EPYC).", "melt and quench of the insulator on the channel with PET-MAD, 10 runs (221 atoms): 769 to 3,725 s each on 16 vCPUs (AMD EPYC).", "r²SCAN relaxation of the stack in our DFT code, 10 runs (221 atoms): 287 to 853 s each on 16 vCPUs (AMD EPYC, Intel Xeon).", "melt, quench and vibrations of the glass with PET-MAD, on its energy's gradient, 6 runs (99 atoms): 3,218 to 3,469 s each on 4 vCPUs (AMD EPYC).", "r²SCAN relaxation of the glass in our DFT code, 6 runs (99 atoms): 123 to 470 s each on 16 vCPUs (AMD EPYC, Intel Xeon).", "levels of the glass in our DFT code, once with HSE06 and twice with dielectric-dependent PBE0, 6 runs (99 atoms): 305 to 366 s each on 16 vCPUs (AMD EPYC)."]}